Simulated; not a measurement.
{"material": "amorphous SiO₂/largely crystalline HfO₂ with an oxide layer of 50% Al and 50% B", "family": "dipole layers between amorphous silica and largely crystalline hafnia", "design": {"dopant": "Al", "codopant": "B", "share": 50}, "added_cations_1e14_per_cm2": {"Al": 3.63, "B": 3.63}, "method": "Learned potentials made this structure. NEP89 quenched the two films, and PET-MAD relaxed them, and then, with every mass set to 25 u, melted the middle of the stack at 5000 K, held it at 3200 K for 4.5 ps, cooled it to 1400 K in 9 ps and then to 100 K, and relaxed it. r²SCAN at 500 eV (PAW, Γ point, dipole correction) then relaxed it for up to 12 steps, towards 0.12 eV/Å. Atoms tagged 0 stayed where the potentials put them, and those tagged 2 moved as one body. The undoped stacks' and crystalline oxides' values were calculated beforehand in the DFT code, with the same PAW files. A threshold shift is the vacuum step of a blank, which is the same stack with a layer of HfO₂, less this stack's.", "check_against_measurements": "This method missed its check: for six elements, differences between mean shifts were 0.32 V off, where 0.25 was allowed and predicting no change gives 0.44. That supports a large change's direction, and not its size. The other quantities are unchecked. Measured with Al alone, in other stacks: +40 mV for each 10¹⁴/cm² (Suarez-Segovia et al., IEEE Electron Device Letters), and +0.12 V for 0.56 nm of its oxide (Zheng et al., IEEE Transactions on Electron Devices, 2022). No measured shift was compared for B.", "limits": "There is no silicon channel, gate metal or fixed charge, and the layer was put at the interface by hand. The potentials have no explicit long-range electrostatics. PET-MAD's energies favour large dipoles more than r²SCAN's do, so it probably exaggerates differences between layers. The slab's free faces can set its gap. The melt's height is fixed by an assumed volume for each oxide, which the added thickness mostly repeats.", "note": "This is one small glass. Its step scatters from glass to glass by 0.6 to 1.2 V, depending on the layer, so only the mean of many is a prediction. A state's shares are as the DFT code divides it among the atoms, and another division would give other shares.", "zero_of_the_shifts": "The blank only adds HfO₂ to HfO₂, which should shift nothing, yet its vacuum step lies 0.26 ± 0.05 V from that of the stack with no layer, for an unknown cause. So the zero of these shifts is unsure by about that much, and those from the blank were mostly more negative than the measured ones.", "threshold_shift_of_all_cells_V": {"mean": 0.003, "standard_error": 0.094, "cells": 128, "mean_from_the_stack_with_no_layer": 0.268}, "r2SCAN": {"vacuum_step_hafnia_less_silica_eV": -2.089, "slab_gap_eV": 4.129, "highest_filled_state_shares": {"O": 0.94, "Si": 0.0, "Hf": 0.03, "B": 0.02, "Al": 0.01}, "lowest_empty_state_shares": {"O": 0.39, "Si": 0.0, "Hf": 0.61, "B": 0.0, "Al": 0.0}, "threshold_shift_V": 0.596, "largest_force_left_eV_per_angstrom": 0.087, "dopants": {"Al": {"effective_coordination_number": 4.12, "oxygen_bond_angstrom": 1.791, "share_of_its_oxygens_on_Si": 0.31, "share_of_its_oxygens_on_Hf": 0.69}, "B": {"effective_coordination_number": 2.95, "oxygen_bond_angstrom": 1.372, "share_of_its_oxygens_on_Si": 0.17, "share_of_its_oxygens_on_Hf": 0.75}}, "Si_O_Si_bridges": 43, "oxygens_on_one_Si": 10, "O_O_bonds": 0}, "HSE06_on_that_structure": {"vacuum_step_hafnia_less_silica_eV": -2.222, "slab_gap_eV": 5.213}, "structure_from_the_learned_potentials": {"cell_angstrom": [10.5, 10.5, 29.0], "elements": "O Si Si O O Si Si O O Si O O Si O O O O O Si O O O O O O O O O Si O O Si O O O Si Si O O O Si O O O Si O O Si O O Si Si Si O Si O O O O Si O O Si Si Si O Si Si O O O O Hf Hf O Hf Hf O O O Hf Hf O O O O O O O O O O Hf O O O Hf Hf Hf O O O O O O Hf O Hf O O O O O O O O O Hf Hf Hf O O O Hf O O O Hf O O Hf Hf Hf O O Hf O O Hf O O Hf O Hf B O O Al O O O Al O O B O O O Al Al B O O B", "tags": "10001011111010010011000010101010111011110000100001011100011010100010011012111211221212221212222112122111222112121122222121111112121121222211112211111111111111111111", "positions_angstrom": [[10.103, 0.206, 10.048], [2.773, 7.508, 6.341], [5.548, 6.995, 7.145], [3.584, 1.217, 8.086], [2.564, 1.232, 10.779], [3.217, 6.475, 8.851], [10.297, 5.123, 10.871], [2.589, 2.566, 13.123], [4.298, 9.933, 10.165], [4.505, 9.51, 11.754], [8.328, 2.509, 9.396], [2.497, 7.604, 7.94], [2.694, 1.11, 12.455], [8.548, 8.969, 6.183], [0.393, 4.509, 6.919], [8.98, 9.221, 11.8], [6.854, 7.806, 7.657], [10.115, 5.268, 9.282], [3.805, 0.951, 9.711], [4.913, 7.207, 14.169], [9.142, 8.653, 8.753], [6.147, 5.694, 6.383], [2.276, 0.732, 5.953], [8.913, 0.657, 7.72], [1.338, 4.691, 11.209], [10.33, 0.14, 5.575], [1.694, 0.132, 13.327], [8.212, 4.478, 7.626], [8.77, 0.124, 10.998], [4.796, 1.503, 5.803], [9.277, 3.994, 11.426], [2.027, 4.667, 6.873], [2.908, 6.606, 10.396], [8.238, 9.917, 15.198], [5.007, 1.994, 10.022], [0.05, 9.358, 9.173], [5.36, 3.557, 9.879], [9.49, 1.585, 16.682], [5.952, 8.911, 12.122], [3.432, 8.374, 12.313], [6.69, 4.342, 7.084], [7.545, 0.778, 5.459], [4.416, 7.71, 6.188], [2.776, 3.269, 6.463], [9.22, 0.029, 16.431], [5.593, 3.934, 8.226], [2.401, 5.958, 5.905], [9.656, 5.201, 7.735], [9.346, 6.672, 7.124], [8.45, 1.544, 11.794], [8.824, 0.057, 6.188], [2.882, 5.213, 11.246], [10.209, 8.095, 11.696], [0.658, 8.45, 10.395], [1.202, 10.078, 6.281], [2.55, 5.073, 8.361], [4.798, 6.534, 8.505], [9.81, 6.535, 11.498], [4.096, 4.339, 10.58], [6.364, 1.635, 6.216], [6.683, 3.71, 10.868], [6.475, 1.238, 7.799], [8.15, 2.953, 10.949], [3.366, 1.736, 6.57], [7.773, 1.135, 8.782], [0.888, 9.844, 7.871], [3.45, 7.167, 13.387], [8.456, 7.984, 7.449], [6.737, 3.186, 5.971], [3.221, 5.71, 12.747], [7.498, 0.068, 9.96], [1.851, 8.677, 5.687], [4.488, 3.326, 19.348], [4.65, 2.325, 23.115], [7.89, 7.438, 13.953], [8.168, 8.671, 19.387], [1.406, 8.546, 19.364], [2.899, 1.177, 23.539], [8.201, 7.309, 17.87], [10.187, 6.491, 15.81], [2.897, 10.243, 22.012], [6.402, 10.241, 22.01], [2.934, 4.601, 19.93], [4.65, 3.578, 21.533], [0.062, 9.798, 15.754], [6.402, 8.868, 23.48], [9.9, 8.867, 23.491], [8.161, 8.83, 21.528], [6.731, 2.194, 19.06], [2.898, 6.429, 23.54], [2.545, 7.464, 14.723], [4.65, 0.854, 21.724], [9.897, 4.988, 22.016], [8.149, 6.106, 21.72], [6.401, 1.176, 23.538], [3.043, 9.945, 19.593], [9.923, 6.255, 18.189], [4.649, 7.576, 23.112], [1.693, 6.027, 16.127], [1.142, 8.83, 21.528], [8.152, 3.58, 21.531], [0.994, 7.587, 17.686], [3.552, 6.549, 16.937], [6.449, 7.393, 19.621], [1.149, 0.857, 21.723], [2.896, 4.989, 22.018], [4.648, 6.103, 21.725], [1.215, 3.643, 19.294], [4.507, 1.557, 17.993], [6.401, 3.618, 23.486], [9.617, 10.228, 19.966], [8.152, 0.857, 21.72], [2.844, 9.59, 16.275], [9.966, 4.756, 19.874], [1.148, 3.579, 21.536], [2.895, 8.869, 23.48], [6.399, 6.428, 23.538], [8.152, 2.324, 23.113], [6.399, 4.99, 22.015], [4.653, 8.424, 19.525], [4.651, 8.828, 21.528], [2.424, 4.51, 15.262], [3.005, 7.4, 19.587], [6.207, 0.548, 18.056], [6.419, 4.698, 19.796], [9.962, 7.618, 19.71], [9.964, 2.055, 19.449], [8.151, 7.576, 23.111], [4.402, 4.394, 17.702], [9.895, 3.616, 23.49], [9.536, 8.008, 14.736], [2.565, 0.971, 17.761], [1.146, 7.577, 23.112], [5.105, 9.167, 17.658], [9.896, 6.424, 23.54], [9.9, 10.238, 22.013], [9.899, 1.173, 23.541], [1.147, 6.104, 21.724], [4.289, 8.265, 16.016], [1.014, 5.001, 17.787], [5.775, 6.273, 17.176], [8.212, 3.441, 19.454], [2.899, 3.618, 23.491], [1.149, 2.323, 23.118], [6.863, 10.184, 15.396], [5.962, 9.247, 14.976], [4.169, 0.368, 12.602], [6.357, 8.104, 13.592], [0.256, 8.107, 13.223], [0.291, 2.851, 15.188], [2.679, 2.214, 19.394], [1.74, 10.362, 15.048], [6.429, 9.976, 19.823], [0.79, 0.118, 18.512], [10.277, 0.714, 19.269], [8.26, 4.813, 18.016], [2.402, 1.398, 15.704], [1.062, 2.488, 17.464], [2.013, 2.914, 14.738], [6.936, 6.033, 18.474], [0.131, 2.372, 16.409], [8.337, 10.044, 17.742], [6.54, 0.762, 16.099], [4.578, 5.656, 17.272]]}, "structure_after_r2SCAN": {"cell_angstrom": [10.5, 10.5, 29.0], "elements": "O Si Si O O Si Si O O Si O O Si O O O O O Si O O O O O O O O O Si O O Si O O O Si Si O O O Si O O O Si O O Si O O Si Si Si O Si O O O O Si O O Si Si Si O Si Si O O O O Hf Hf O Hf Hf O O O Hf Hf O O O O O O O O O O Hf O O O Hf Hf Hf O O O O O O Hf O Hf O O O O O O O O O Hf Hf Hf O O O Hf O O O Hf O O Hf Hf Hf O O Hf O O Hf O O Hf O Hf B O O Al O O O Al O O B O O O Al Al B O O B", "tags": "10001011111010010011000010101010111011110000100001011100011010100010011012111211221212221212222112122111222112121122222121111112121121222211112211111111111111111111", "positions_angstrom": [[10.134, 0.213, 10.042], [2.773, 7.508, 6.341], [5.548, 6.995, 7.145], [3.584, 1.217, 8.086], [2.72, 1.21, 10.731], [3.217, 6.475, 8.851], [10.354, 5.145, 10.872], [3.021, 2.695, 12.951], [4.535, 9.986, 10.016], [4.837, 9.602, 11.584], [8.342, 2.504, 9.397], [2.497, 7.604, 7.94], [3.027, 1.194, 12.362], [8.548, 8.969, 6.183], [0.393, 4.509, 6.919], [9.07, 9.241, 11.809], [6.854, 7.806, 7.657], [10.115, 5.268, 9.282], [3.937, 0.974, 9.65], [5.294, 7.401, 14.001], [9.142, 8.653, 8.753], [6.147, 5.694, 6.383], [2.276, 0.732, 5.953], [8.913, 0.657, 7.72], [1.403, 4.762, 11.28], [10.33, 0.14, 5.575], [2.058, 0.257, 13.282], [8.212, 4.478, 7.626], [8.81, 0.141, 10.996], [4.796, 1.503, 5.803], [9.351, 3.992, 11.415], [2.027, 4.667, 6.873], [2.904, 6.639, 10.386], [8.666, 10.227, 14.968], [5.098, 2.044, 10.003], [0.05, 9.358, 9.173], [5.415, 3.61, 9.883], [9.968, 1.918, 16.461], [6.291, 9.017, 11.94], [3.777, 8.458, 12.104], [6.69, 4.342, 7.084], [7.545, 0.778, 5.459], [4.416, 7.71, 6.188], [2.776, 3.269, 6.463], [9.652, 0.377, 16.182], [5.593, 3.934, 8.226], [2.401, 5.958, 5.905], [9.656, 5.201, 7.735], [9.346, 6.672, 7.124], [8.485, 1.559, 11.792], [8.824, 0.057, 6.188], [2.959, 5.276, 11.27], [10.298, 8.113, 11.675], [0.704, 8.446, 10.353], [1.202, 10.078, 6.281], [2.55, 5.073, 8.361], [4.798, 6.534, 8.505], [9.868, 6.557, 11.516], [4.157, 4.399, 10.58], [6.364, 1.635, 6.216], [6.748, 3.767, 10.862], [6.475, 1.238, 7.799], [8.198, 2.974, 10.944], [3.366, 1.736, 6.57], [7.773, 1.135, 8.782], [0.888, 9.844, 7.871], [3.809, 7.338, 13.249], [8.456, 7.984, 7.449], [6.737, 3.186, 5.971], [3.428, 5.867, 12.71], [7.536, 0.071, 9.967], [1.851, 8.677, 5.687], [5.009, 3.712, 19.118], [5.189, 2.747, 22.865], [8.234, 7.604, 13.966], [8.696, 9.067, 19.145], [1.936, 8.915, 19.108], [3.438, 1.598, 23.289], [8.741, 7.726, 17.588], [10.657, 6.694, 15.699], [3.436, 10.664, 21.762], [6.941, 10.663, 21.76], [3.475, 4.991, 19.673], [5.189, 4.0, 21.284], [0.477, 10.057, 15.63], [6.941, 9.29, 23.23], [10.439, 9.289, 23.242], [8.7, 9.252, 21.279], [7.325, 2.564, 18.768], [3.437, 6.851, 23.291], [2.946, 7.773, 14.576], [5.189, 1.275, 21.474], [10.436, 5.409, 21.766], [8.688, 6.528, 21.471], [6.94, 1.598, 23.288], [3.588, 10.337, 19.33], [10.447, 6.622, 17.967], [5.188, 7.997, 22.862], [2.189, 6.265, 15.907], [1.681, 9.251, 21.279], [8.691, 4.002, 21.282], [1.523, 7.925, 17.462], [4.02, 6.82, 16.728], [7.002, 7.778, 19.379], [1.688, 1.278, 21.473], [3.435, 5.411, 21.769], [5.187, 6.525, 21.476], [1.736, 3.998, 19.073], [5.038, 1.942, 17.807], [6.94, 4.039, 23.236], [10.1, 10.641, 19.716], [8.691, 1.278, 21.47], [3.303, 9.838, 16.2], [10.486, 5.148, 19.637], [1.688, 4.0, 21.286], [3.434, 9.29, 23.23], [6.938, 6.85, 23.289], [8.691, 2.745, 22.864], [6.938, 5.412, 21.766], [5.202, 8.812, 19.292], [5.19, 9.25, 21.279], [2.949, 4.716, 15.124], [3.55, 7.796, 19.356], [6.728, 0.93, 17.801], [6.958, 5.102, 19.551], [10.481, 8.02, 19.47], [10.504, 2.45, 19.228], [8.69, 7.997, 22.862], [5.015, 4.727, 17.447], [10.434, 4.037, 23.24], [9.866, 8.213, 14.725], [3.11, 1.316, 17.588], [1.685, 7.998, 22.863], [5.63, 9.53, 17.418], [10.435, 6.846, 23.291], [10.439, 10.659, 21.764], [10.438, 1.594, 23.291], [1.686, 6.526, 21.475], [4.771, 8.554, 15.844], [1.542, 5.35, 17.6], [6.254, 6.713, 16.938], [8.732, 3.855, 19.207], [3.438, 4.04, 23.241], [1.688, 2.744, 22.868], [7.278, 10.479, 15.137], [6.389, 9.518, 14.729], [4.509, 0.453, 12.451], [6.753, 8.277, 13.424], [0.481, 8.198, 13.142], [0.797, 3.124, 14.958], [3.205, 2.599, 19.187], [2.168, 10.558, 14.988], [6.938, 10.374, 19.582], [1.323, 0.493, 18.325], [10.798, 1.11, 19.037], [8.769, 5.226, 17.771], [2.887, 1.625, 15.532], [1.564, 2.829, 17.239], [2.522, 3.135, 14.558], [7.462, 6.447, 18.201], [0.631, 2.686, 16.194], [8.78, 10.425, 17.501], [6.946, 1.069, 15.817], [5.098, 6.001, 17.038]]}, "run_times": ["melt and quench of 2 cells with the learned potential PET-MAD, 64 runs (164 atoms): 2,103 to 6,297 s each on 4 vCPUs (AMD EPYC, Intel Xeon).", "r²SCAN relaxation, 128 runs (164 atoms): 118 to 925 s each on 16 vCPUs (AMD EPYC, Intel Xeon).", "HSE06 single point, 4 runs (164 atoms): 369 to 558 s each on 16 vCPUs (AMD EPYC)."]}